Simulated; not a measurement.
{"formula": "KCeTiO4", "space_group": "P4/nmm", "property": "Bader charges", "method": {"name": "r²SCAN+U (U = 1 eV on Ce and 1.4 eV on Ti), with Bader's analysis of the density", "program": "our DFT code", "known_error": "In our tests on over 100 crystals, our DFT code's and VASP's mean charges of an element differed by 0.01 e in the median, and by about 0.3 e at most, in perchlorates, where our DFT code's match a calculation with all the electrons."}, "notes": ["Sites are numbered by element in the order of the structure's list, and are given only where an element's atoms differ by 0.05 e or more.", "A Bader charge is not an oxidation state: in a salt it's usually smaller, and in an alloy it also counts how the atoms share the space.", "Our own script averages the atoms' charges, and gives any maximum of the density on a bond between two like atoms of a non-metal or metalloid to those atoms.", "The remaining notes are on the crystal's structure and ground state.", "In our tests on UO₂, CeO₂ and CeF₃, the gap in r²SCAN+U was about 1 to 3 eV too narrow (against the measured gaps in Chen and Kaltsoyannis, J. Phys. Chem. C 126, 11426, 2022; Lukens et al., Chemical Science, 2023; and Itoh et al., Journal of Luminescence, 2009).", "r²SCAN+U can choose the wrong magnetic order, or give one to a crystal that really has none."], "caution": "The crystal's structure or ground state is in some doubt; see the notes after the results.", "structure": {"origin_choice": 2, "cell": {"a": 3.824, "c": 13.462}, "sites": [["K", "2c", 0.25, 0.25, 0.0923], ["Ce", "2c", 0.25, 0.25, 0.3958], ["Ti", "2c", 0.25, 0.25, 0.7572], ["O", "2c", 0.25, 0.25, 0.5677], ["O", "2c", 0.25, 0.25, 0.8869], ["O", "4f", 0.75, 0.25, 0.2744]], "relaxed_in": "r²SCAN+U (U = 1 eV on Ce and 1.4 eV on Ti)", "starting_structure": "a calculated one, made by putting other elements into a structure from the Materials Project or the Crystallography Open Database and relaxing it with the learned potential PET-OMat"}, "values": {"mean_charges_e": {"K": 0.84, "Ce": 2.11, "Ti": 2.31, "O": -1.31}, "charges_of_unlike_sites_e": {"O1": -1.41, "O2": -1.21, "O3": -1.32}, "mean_basin_volumes_Å3": {"K": 18.5, "Ce": 17.2, "Ti": 7.0, "O": 13.9}}, "ground_state": {"method": "r²SCAN+U", "program": "our DFT code", "energy_above_hull_meV_per_atom": 0, "magnetic_order": "ferromagnetic", "kind_of_order_is_decided_in_this_method": false}, "notes_on_the_results": {"notes": ["The remaining notes are on the crystal's structure and ground state.", "The magnetic order is undecided, since the lowest states are too close to rank with confidence.", "An order of the f orbitals strains the crystal by up to 0.3%, which is averaged out in the structure that is given."]}, "run_times": {"this_property": ["Our DFT code, r²SCAN+U single point with Bader charges (14 atoms, 196 k-points, spin-polarised): 23 s on 16 vCPUs (AMD EPYC)."]}}